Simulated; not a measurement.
{"formula": "KAuSe2", "space_group": "P4/mbm", "property": "electric field gradients and quadrupole couplings", "method": {"name": "r²SCAN+rVV10", "program": "dft", "known_error": "These runs use's own PAW data, which differ from the ground state's."}, "notes": ["The gradients are for atoms at rest. Vzz is the tensor's principal value of largest size. A coupling is the size of eQVzz/h, for the isotope's tabulated quadrupole moment Q (Stone, IAEA, INDC(NDS)-0833, 2021).", "Spin–orbit coupling is left out, which can move the gradients at and beside Au. In our tests it moved some heavy elements' by next to nothing, and Bi's in Bi₂Se₃ by over half."], "caution": "The crystal's structure or ground state is in some doubt; see the notes after the results.", "structure": {"cell": {"a": 7.643, "c": 3.679}, "sites": [["K", "2a", 0, 0, 0], ["Au", "2d", 0, 0.5, 0], ["Se", "4h", 0.155, 0.655, 0.5]], "relaxed_in": "r²SCAN+rVV10", "starting_structure": "a measured one from the Crystallography Open Database"}, "values": {"sites": {"K": {"Vzz_1e21_V_per_m2": 0.51, "asymmetry": 0.0, "isotope": "39K", "quadrupole_coupling_size_MHz": 0.744, "highest_NQR_line_MHz": 0.372}, "Au": {"Vzz_1e21_V_per_m2": 22.0, "asymmetry": 0.39, "Vzz_axis": "at right angles to c", "isotope": "197Au", "quadrupole_coupling_size_MHz": 291, "highest_NQR_line_MHz": 149}, "Se": {"Vzz_1e21_V_per_m2": -38.2, "asymmetry": 0.06}}}, "ground_state": {"method": "r²SCAN+rVV10", "program": "dft", "energy_above_hull_meV_per_atom": 0, "magnetic_order": "none"}, "notes_on_the_results": {"notes": ["By Löwdin's projections in the DFT code, Au's d orbitals hold 9.46 electrons, and dxy + dx²−y² − (dxz + dyz)/2 − dz² is −0.40, with z along the axis of Vzz. These counts move charge from anions to cations, so they compare only between sites with like neighbours, and to about 0.03 electron. A positive imbalance makes Vzz more positive, but uneven p orbitals, which aren't counted, often outweigh it.", "The gradient at Au is less sure than the known error says. Those of linear gold(I) were 11 to 38% too small, and those of square-planar gold(III) up to 1.9 mm/s off, most of all where the measured one is near zero.", "The remaining notes are on the crystal's structure and ground state.", "Learned potentials relaxed some other structures of this formula and put them higher, and DFT didn't calculate them, so one may still be lower.", "At its size, the gap in r²SCAN+rVV10 is typically 20 to 40% too narrow, by our tests, and can be under half the real one."]}, "run_times": {"this_property": ["r²SCAN+rVV10 single point with electric field gradients (8 atoms, 180 k-points): 15 s on 4 vCPUs (Intel Xeon).", "r²SCAN+rVV10 single point (8 atoms, 180 k-points): 14 s on 4 vCPUs (AMD EPYC).", "Together these used 1.9 vCPU-minutes."]}}